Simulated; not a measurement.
{"layers_of": "SiH3", "formula": "SiH3", "series": "Only the coverage changes.", "face": "CoSi₂(111)", "about": "Part of a network of reactions for the thermal atomic layer deposition of CoSi2 on itself. The slab was cut from the crystal at rev-vdW-DF2's lattice (a = 5.349 Å), and is 10.7 Å thick, with its lowest 50% of atoms held and Si outermost. In rev-vdW-DF2 it had the lowest surface energy of 18 endings of 9 low-index faces that aren't polar, each in its smallest cell, at chemical potentials midway between those of the film's equilibria with its two neighbouring solids. In rev-vdW-DF2's tests of this slab with Cl, CO and an adatom, a finer k-mesh than the energies' moved an energy of adsorption by up to 0.02 eV (1.6%), a wider cell (where the site was the same) by 0.01 eV (1.2%), and more held layers by 0.09 eV (7.5%), where the percentages are of those energies' mean size.", "method": "Plane-wave PAW DFT in our DFT code. rev-vdW-DF2 made the structures and vibrations, from starts that learned potentials proposed, and r²SCAN+rVV10, optB88-vdW and RPBE are single points on those structures. optB88-vdW is close kin to rev-vdW-DF2, so their agreement shows little. RPBE has no dispersion, so it binds large fragments too weakly, to the slab and to each other. A star marks what is adsorbed. Energies are electronic, with no zero-point energy unless they say so. PET-MAD ran with D3 dispersion. The slab is Co36Si72, with its lowest 54 atoms held, in a cell of 1.12 nm² by 27.5 Å, with a dipole correction. Its k-mesh is 2×2 shifted for structures and 3×3 shifted for energies, which are extrapolated from a Gaussian smearing of 0.2 eV. Each energy had a search for lower electronic states. rev-vdW-DF2's also tested for a magnet, and the other methods have spin only where it found one. Each layer is the lowest that was found with every copy whole and touching the slab, and with no atom of the slab over about 1.8 Å from its site. It has to repeat with the cell, so an order that doesn't fit is missed. Copies may not come within bonding distance, of about 1.25 single bonds, except by metal, Si or B atoms, or as bare P. Nothing here tests a layer against breaking up, or against a compound of the film.", "known_errors": ["Against 9 binding energies of H, O and small molecules on Ru, Rh and Ir, derived from measurements, the mean absolute error was 0.33 eV (29% of the mean size) in rev-vdW-DF2, 0.49 (43%) in r²SCAN+rVV10, 0.33 (29%) in optB88-vdW and 0.29 (25%) in RPBE. In rev-vdW-DF2, all of them were too strong. RPBE's error is mostly that of NH₃ and two alkanes, which it binds too weakly or not at all. In rev-vdW-DF2, 7 differences between them of over 0.2 eV (0.61 on average) were 25% off, and 100% had the right sign. So rev-vdW-DF2 missed our pass mark (0.2 eV and 25%, with differences under 50% off and 85% right in sign). Trends between faces are barely tested. No measured case had a halogen, a precursor or a large ligand, or was on Mo or a compound.", "Against the 7 densest layers seen in vacuum on Ru and Rh, the mean absolute error was 0.10 of a layer (17% of the mean size) in rev-vdW-DF2, 0.14 (23%) in r²SCAN+rVV10, 0.10 (17%) in optB88-vdW and 0.08 (14%) in RPBE. Ours end where one more molecule binds by under 30 kT, partly at assumed temperatures, and Cl's and Br's were 56% and 31% too dense in rev-vdW-DF2, though slow sticking may limit the measured ones. Against 2 measured falls of binding with coverage on Ru, the mean absolute error was 0.18 eV (41% of the mean size) in rev-vdW-DF2, 0.15 (34%) in r²SCAN+rVV10, 0.18 (40%) in optB88-vdW and 0.07 (16%) in RPBE. So rev-vdW-DF2 met our pass mark (20% in the layers, and 0.2 eV and 50% in the falls). No measured case was of a large ligand, or on Mo or a compound.", "For 42 random fragments and faces, a search twice as long from another seed differed by 0.010 eV a copy on average over 216 counts (4% of their mean change with coverage), and 0.24 at worst, where no atom of the slab had moved by over 0.8 Å. Where one had, it was 0.037 eV a copy on average over 69 counts (11% of their mean change with coverage), and 0.23 at worst.", "In 54 random cases with no spin in the narrower cells, VASP's r²SCAN+rVV10 gave the changes in a copy's mean energy with coverage within 0.011 eV of this program's on average (2.4% of their mean size), and 0.05 eV at worst."], "search": "At each count the learned potential PET-MAD began 80 to 96 relaxations, of ordered and random arrangements and of changes to the lowest. Another learned potential also ranked the lowest, with short anneals. DFT relaxed up to 5 of each count, and a lower one may exist.", "reaction": "SiH4(g) → SiH3* + 0.5 H2(g)", "how_to_read": "A further copy's energy is the mean for those added since the row before. Structures have z from the clean slab's highest atom, and leave out H. Distances between copies leave out H. Only the last listed copy vibrates, with everything else still, and it needn't be a typical one.", "clean_face_in_rev-vdW-DF2": {"sides_Å": [[11.35, 0.0], [-5.67, 9.83]], "repeats_of_its_smallest_cell": 9, "work_function_eV": 5.15, "highest_atoms_Å": "Si 0.03 2.17 -1.44; Si -1.86 5.44 -1.44; Si -3.75 8.72 -1.44; Si 3.81 2.17 -1.44; Si 1.92 5.44 -1.44; Si 0.03 8.72 -1.44; Si 7.59 2.17 -1.44; Si 5.70 5.44 -1.44; Si 3.81 8.72 -1.44; Co 1.92 1.08 -0.68; Co 0.03 4.35 -0.68; Co -1.86 7.63 -0.68; Co 5.70 1.08 -0.68; Co 3.81 4.35 -0.68; Co 1.92 7.63 -0.68; Co 9.48 1.08 -0.68; Co 7.59 4.35 -0.68; Co 5.70 7.63 -0.68; Si 11.37 -0.01 0.00; Si 9.48 3.26 0.00; Si 7.59 6.54 0.00; Si 3.80 -0.01 0.00; Si 1.91 3.26 0.00; Si 0.02 6.54 0.00; Si 7.59 -0.01 0.00; Si 5.70 3.26 0.00; Si 3.80 6.54 0.00"}, "layers": [{"copies": 1, "per_nm²": 0.9, "each_further_copy_eV": {"rev-vdW-DF2": -0.88, "r²SCAN+rVV10": -1.02, "optB88-vdW": -0.81, "RPBE": -0.46, "range": "0.56 eV, 71% of their mean size (0.21 eV without RPBE)", "signs": "agree"}, "in_rev-vdW-DF2": {"copies_by_their_bonds": {"Si to 1 Co and 3 Si": 1}, "bonds_to_the_slab_Å": {"Si–Co": "2.38", "Si–Si": "2.90"}, "mean_bader_charge_e": 0.03, "work_function_eV": 5.24, "largest_move_of_a_slab_atom_Å": 0.13, "the_last_copy's_wavenumbers_cm-1": "95 96 207 247 502 504 858 893 894 2071 2072 2074", "structure_Å": "Si 1.91 7.63 1.83"}}, {"copies": 2, "per_nm²": 1.8, "each_further_copy_eV": {"rev-vdW-DF2": -0.91, "r²SCAN+rVV10": -1.07, "optB88-vdW": -0.83, "RPBE": -0.47, "range": "0.60 eV, 73% of their mean size (0.24 eV without RPBE)", "signs": "agree"}, "mean_of_all_copies_eV": {"rev-vdW-DF2": -0.89, "r²SCAN+rVV10": -1.04, "optB88-vdW": -0.82, "RPBE": -0.46}, "in_rev-vdW-DF2": {"copies_by_their_bonds": {"Si to 1 Co and 3 Si": 2}, "bonds_to_the_slab_Å": {"Si–Co": "2.38", "Si–Si": "2.90"}, "to_the_nearest_other_copy_Å": "6.55", "mean_bader_charge_e": 0.04, "work_function_eV": 5.29, "largest_move_of_a_slab_atom_Å": 0.13, "the_last_copy's_wavenumbers_cm-1": "96 97 210 247 503 503 857 893 894 2071 2071 2073", "structure_Å": "Si 3.80 4.36 1.84; Si 9.47 1.09 1.83"}}, {"copies": 3, "per_nm²": 2.7, "each_further_copy_eV": {"rev-vdW-DF2": -0.75, "r²SCAN+rVV10": -1.01, "optB88-vdW": -0.63, "RPBE": -0.31, "range": "0.70 eV, 104% of their mean size (0.38 eV without RPBE)", "signs": "agree"}, "mean_of_all_copies_eV": {"rev-vdW-DF2": -0.85, "r²SCAN+rVV10": -1.03, "optB88-vdW": -0.76, "RPBE": -0.41}, "in_rev-vdW-DF2": {"copies_by_their_bonds": {"Si to 1 Co and 3 Si": 2, "H to 1 Si; Si to 1 Co and 1 Si": 1}, "bonds_to_the_slab_Å": {"H–Si": "1.76", "Si–Co": "2.26 to 2.38", "Si–Si": "2.50 to 2.91"}, "to_the_nearest_other_copy_Å": "6.12 to 6.34", "mean_bader_charge_e": -0.02, "work_function_eV": 5.06, "largest_move_of_a_slab_atom_Å": 0.17, "the_last_copy_is_bonded": "Si to 1 Co and 3 Si", "the_last_copy's_wavenumbers_cm-1": "94 96 198 249 505 506 858 895 896 2067 2067 2069", "structure_Å": "Si 7.21 4.14 1.71; Si 1.91 1.09 1.82; Si 1.90 7.64 1.83"}}, {"copies": 4, "per_nm²": 3.6, "each_further_copy_eV": {"rev-vdW-DF2": -0.69, "r²SCAN+rVV10": -0.94, "optB88-vdW": -0.57, "RPBE": -0.1, "range": "0.84 eV, 146% of their mean size (0.37 eV without RPBE)", "signs": "agree"}, "mean_of_all_copies_eV": {"rev-vdW-DF2": -0.81, "r²SCAN+rVV10": -1.01, "optB88-vdW": -0.71, "RPBE": -0.33}, "in_rev-vdW-DF2": {"copies_by_their_bonds": {"Si to 1 Co and 2 Si": 2, "H to 1 Si; Si to 1 Co and 1 Si": 1, "H to 1 Si; Si to 1 Co and 2 Si": 1}, "bonds_to_the_slab_Å": {"H–Si": "1.74 to 1.75", "Si–Co": "2.26 to 2.36", "Si–Si": "2.48 to 2.90"}, "to_the_nearest_other_copy_Å": "3.89 to 4.15", "mean_bader_charge_e": -0.05, "work_function_eV": 4.9, "largest_move_of_a_slab_atom_Å": 0.21, "the_last_copy_is_bonded": "Si to 1 Co and 2 Si", "the_last_copy's_wavenumbers_cm-1": "92 107 205 252 491 511 863 887 907 2057 2063 2069", "structure_Å": "Si 7.39 4.86 1.72; Si 1.87 7.68 1.81; Si 9.24 1.44 1.68; Si 2.03 1.14 1.82"}}, {"copies": 5, "per_nm²": 4.5, "each_further_copy_eV": {"rev-vdW-DF2": -0.68, "r²SCAN+rVV10": -0.92, "optB88-vdW": -0.57, "RPBE": -0.11, "range": "0.81 eV, 142% of their mean size (0.35 eV without RPBE)", "signs": "agree"}, "mean_of_all_copies_eV": {"rev-vdW-DF2": -0.78, "r²SCAN+rVV10": -0.99, "optB88-vdW": -0.68, "RPBE": -0.29}, "in_rev-vdW-DF2": {"copies_by_their_bonds": {"H to 1 Si; Si to 1 Co and 2 Si": 3, "Si to 1 Co and 3 Si": 2}, "bonds_to_the_slab_Å": {"H–Si": "1.76 to 1.77", "Si–Co": "2.26 to 2.34", "Si–Si": "2.51 to 2.92"}, "to_the_nearest_other_copy_Å": "4.05", "mean_bader_charge_e": -0.07, "work_function_eV": 4.7, "largest_move_of_a_slab_atom_Å": 0.18, "the_last_copy_is_bonded": "H to 1 Si; Si to 1 Co and 2 Si", "the_last_copy's_wavenumbers_cm-1": "123 188 270 323 491 504 767 901 1082 1425 2096 2136", "structure_Å": "Si -1.91 7.65 1.78; Si 2.13 7.23 1.70; Si 2.12 1.53 1.70; Si 9.45 1.10 1.83; Si 7.06 4.37 1.70"}}, {"copies": 6, "per_nm²": 5.4, "each_further_copy_eV": {"rev-vdW-DF2": -0.39, "r²SCAN+rVV10": -0.66, "optB88-vdW": -0.21, "RPBE": 0.39, "range": "1.05 eV, 255% of their mean size (0.45 eV without RPBE)", "signs": "differ, but only by RPBE's"}, "mean_of_all_copies_eV": {"rev-vdW-DF2": -0.72, "r²SCAN+rVV10": -0.94, "optB88-vdW": -0.6, "RPBE": -0.18}, "in_rev-vdW-DF2": {"copies_by_their_bonds": {"H to 1 Si; Si to 1 Co and 2 Si": 4, "Si to 1 Co and 1 Si": 1, "Si to 1 Co and 2 Si": 1}, "bonds_to_the_slab_Å": {"H–Si": "1.70 to 1.77", "Si–Co": "2.24 to 2.37", "Si–Si": "2.48 to 2.85"}, "to_the_nearest_other_copy_Å": "3.60 to 3.93", "mean_bader_charge_e": -0.09, "work_function_eV": 4.61, "largest_move_of_a_slab_atom_Å": 0.18, "the_last_copy_is_bonded": "H to 1 Si; Si to 1 Co and 2 Si", "the_last_copy's_wavenumbers_cm-1": "171 215 289 455 478 536 810 905 1094 1471 2068 2152", "structure_Å": "Si 8.01 4.44 1.68; Si 1.40 7.71 1.65; Si -2.29 8.15 1.64; Si 9.24 0.89 1.80; Si 3.65 3.94 1.81; Si 5.54 7.38 1.65"}}, {"copies": 7, "per_nm²": 6.3, "each_further_copy_eV": {"rev-vdW-DF2": -0.39, "r²SCAN+rVV10": -0.65, "optB88-vdW": -0.22, "RPBE": 0.34, "range": "0.99 eV, 248% of their mean size (0.43 eV without RPBE)", "signs": "differ, but only by RPBE's"}, "mean_of_all_copies_eV": {"rev-vdW-DF2": -0.67, "r²SCAN+rVV10": -0.9, "optB88-vdW": -0.55, "RPBE": -0.1}, "in_rev-vdW-DF2": {"copies_by_their_bonds": {"H to 1 Si; Si to 1 Co and 2 Si": 5, "Si to 1 Co and 1 Si": 1, "Si to 1 Co and 2 Si": 1}, "bonds_to_the_slab_Å": {"H–Si": "1.69 to 1.77", "Si–Co": "2.23 to 2.34", "Si–Si": "2.51 to 2.85"}, "to_the_nearest_other_copy_Å": "3.44 to 3.68", "mean_bader_charge_e": -0.11, "work_function_eV": 4.48, "largest_move_of_a_slab_atom_Å": 0.21, "the_last_copy_is_bonded": "H to 1 Si; Si to 1 Co and 2 Si", "the_last_copy's_wavenumbers_cm-1": "181 221 297 430 530 548 817 907 1111 1472 2061 2138", "structure_Å": "Si 8.00 4.44 1.67; Si 1.41 7.72 1.63; Si -2.22 8.01 1.61; Si 8.99 0.93 1.80; Si 3.63 4.00 1.76; Si 1.50 1.31 1.64; Si 5.52 7.28 1.66"}}, {"copies": 8, "per_nm²": 7.2, "each_further_copy_eV": {"rev-vdW-DF2": 0.03, "r²SCAN+rVV10": -0.3, "optB88-vdW": 0.29, "RPBE": 0.82, "range": "1.12 eV, 311% of their mean size (0.59 eV without RPBE)", "signs": "differ"}, "mean_of_all_copies_eV": {"rev-vdW-DF2": -0.58, "r²SCAN+rVV10": -0.82, "optB88-vdW": -0.44, "RPBE": 0.01}, "in_rev-vdW-DF2": {"copies_by_their_bonds": {"H to 1 Si; Si to 1 Co and 2 Si": 7, "Si to 1 Co and 2 Si": 1}, "bonds_to_the_slab_Å": {"H–Si": "1.69 to 1.78", "Si–Co": "2.22 to 2.32", "Si–Si": "2.46 to 2.86"}, "to_the_nearest_other_copy_Å": "3.50 to 3.64", "mean_bader_charge_e": -0.15, "work_function_eV": 4.22, "largest_move_of_a_slab_atom_Å": 0.25, "the_last_copy_is_bonded": "H to 1 Si; Si to 1 Co and 2 Si", "the_last_copy's_wavenumbers_cm-1": "165 237 311 419 569 617 833 923 1229 1456 2118 2162", "structure_Å": "Si 8.12 4.45 1.61; Si 1.28 7.74 1.61; Si -2.27 7.93 1.62; Si 9.23 0.67 1.62; Si 3.13 4.38 1.72; Si 1.37 1.35 1.61; Si 5.56 7.15 1.63; Si 5.43 1.56 1.66"}}, {"copies": 9, "per_nm²": 8.1, "each_further_copy_eV": {"rev-vdW-DF2": 0.36, "r²SCAN+rVV10": 0.05, "optB88-vdW": 0.69, "RPBE": 1.19, "range": "1.14 eV, 199% of their mean size (0.64 eV without RPBE)", "signs": "agree"}, "mean_of_all_copies_eV": {"rev-vdW-DF2": -0.48, "r²SCAN+rVV10": -0.72, "optB88-vdW": -0.32, "RPBE": 0.14}, "in_rev-vdW-DF2": {"copies_by_their_bonds": {"H to 1 Si; Si to 1 Co and 2 Si": 9}, "bonds_to_the_slab_Å": {"H–Si": "1.79", "Si–Co": "2.23 to 2.24", "Si–Si": "2.48 to 2.68"}, "to_the_nearest_other_copy_Å": "3.78", "mean_bader_charge_e": -0.14, "work_function_eV": 4.08, "largest_move_of_a_slab_atom_Å": 0.14, "the_last_copy's_wavenumbers_cm-1": "187 242 312 487 513 626 818 892 1039 1408 2129 2142", "structure_Å": "Si 0.52 4.50 1.59; Si 8.09 4.50 1.59; Si 4.30 4.50 1.60; Si 6.20 7.78 1.59; Si 2.41 7.78 1.59; Si -1.37 7.78 1.60; Si 6.20 1.23 1.59; Si 2.41 1.23 1.59; Si 9.98 1.23 1.60"}}], "denser_layers": "With 10 copies DFT's relaxations left no such layer: a copy broke up (1 start). So the last row is where the search ended, and a real layer may saturate before or after it.", "whether_the_methods_agree_on_further_copies": {"margin_eV": 0.05, "on_each_member's_sign": {"agree": 6, "disagree": 3}, "on_each_pair's_order": {"agree": 32, "disagree": 0, "too_close_to_tell": 4}}, "run_times": ["a search for a fragment's layers with the learned potential PET-MAD (152 atoms): 3,719 s on 16 vCPUs (AMD EPYC).", "anneals by molecular dynamics, and relaxations with a learned potential, and not DFT, 10 runs (112 to 148 atoms): 103 to 145 s each on one shared H100.", "relaxations with a learned potential, and not DFT, 10 runs (112 to 148 atoms): 1 to 2 s each on one shared H100.", "rev-vdW-DF2 relaxation of a slab in our DFT code, 40 runs (108 to 148 atoms): 32 to 354 s each on 16 vCPUs (AMD EPYC).", "rev-vdW-DF2 single point on a slab in our DFT code, with a search for lower electronic states, 11 runs (108 to 144 atoms): 19 to 455 s each on 16 vCPUs (AMD EPYC).", "r²SCAN+rVV10 single point on a slab in our DFT code, with a search for lower electronic states, 10 runs (108 to 144 atoms): 115 to 262 s each on 16 vCPUs (AMD EPYC).", "optB88-vdW single point on a slab in our DFT code, with a search for lower electronic states, 10 runs (108 to 144 atoms): 45 to 68 s each on 16 vCPUs (AMD EPYC).", "RPBE single point on a slab in our DFT code, with a search for lower electronic states, 10 runs (108 to 144 atoms): 34 to 58 s each on 16 vCPUs (AMD EPYC).", "rev-vdW-DF2 force constants of an adsorbate by finite differences in our DFT code, 9 runs (112 to 144 atoms): 305 to 515 s each on 16 vCPUs (AMD EPYC)."]}